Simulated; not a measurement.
{"formula": "Sr2GeSe4", "space_group": "P2_1/m", "property": "relaxed structure and formation energy", "method": {"name": "r²SCAN+rVV10", "program": "dft"}, "notes": ["A learned potential took the relaxation's first steps, and DFT finished it. No distortion of lower symmetry was looked for, except any that an order of spins or orbitals brings, so the crystal may be unstable against one.", "The hull is built from a list of measured and predicted phases of these elements, in the same method. Most of those were relaxed by a learned potential and then loosely by DFT, which in a few left the potential's cell as it was.", "A label such as Sr1 counts that element's sites, in the structure's order.", "The formation energy is relative to fcc Sr (ferromagnetic in r²SCAN+rVV10, unlike the real metal; the moments lower that metal by about 8 meV per Sr atom), diamond Ge and trigonal Se.", "The gap in r²SCAN+rVV10 is typically 20 to 30% too narrow, by our tests."], "values": {"formation_energy_eV_per_atom": -1.5, "energy_above_hull_meV_per_atom": 13, "cohesive_energy_eV_per_atom": 4.18, "band_gap_eV": 1.75, "gap_is_direct": false, "least_direct_gap_eV": 1.79, "density_g_per_cm3": 4.76, "volume_Å3_per_atom": 28.11, "magnetic_order": "none", "dimensions_of_bonding": 3, "is_polar": false, "nearest_neighbours_Å": {"Ge–Se": 2.34, "Sr–Se": 3.11}, "neighbours": {"Sr1": "8 Se (6 at 3.11 to 3.22 and 2 at 3.68 Å) and 2 Ge at 3.62 and 3.73 Å [1 more Se at 4.24 Å]", "Sr2": "8 Se (6 at 3.13 to 3.21 and 2 at 3.65 Å)", "Ge": "4 Se (3 at 2.34 and 1 at 2.35 Å) [GeSe₄ tetrahedron, angles 100 to 117°]", "Se1": "1 Ge at 2.35 Å and 4 Sr (1 at 3.11, 1 at 3.13 and 2 at 3.65 Å)", "Se2": "1 Ge at 2.34 Å and 4 Sr (1 at 3.15, 1 at 3.17 and 2 at 3.68 Å)", "Se3": "1 Ge at 2.34 Å and 4 Sr at 3.15 to 3.22 Å"}, "lowest_mixture_of_other_formulas": [{"formula": "Sr2Ge2Se5", "space_group": "P2_1/c", "share_of_atoms": 0.429, "formation_energy_eV_per_atom": -1.252, "structure_is_from": "the Materials Project"}, {"formula": "Sr2GeSe5", "space_group": "P2_12_12", "share_of_atoms": 0.381, "formation_energy_eV_per_atom": -1.338, "structure_is_by_analogy": true}, {"formula": "SrSe", "space_group": "Fm-3m", "share_of_atoms": 0.191, "formation_energy_eV_per_atom": -2.388, "structure_is_from": "the Materials Project"}], "energy_above_that_mixture_meV_per_atom": 1}, "measured": ["Measured on Sr2GeSe4 (Ama2): band gap 2.0 eV (optical).", "Measured on Sr2GeSe4 (orthorhombic, Ama2): density 4.66 g/cm³ (calculated from lattice parameters).", "Measured on Sr2GeSe4 (orthorhombic): density 4.66 g/cm³ (X-ray density from lattice parameters).", "Measured on Sr2GeSe4 (Ama2): volume 28.70 Å³/atom (diffraction)."], "structure": {"cell": {"a": 7.002, "b": 6.978, "c": 8.461, "beta": 107.83}, "sites": [["Sr", "2e", 0.2304, 0.25, 0.0575], ["Sr", "2e", 0.2556, 0.25, 0.5638], ["Ge", "2e", 0.774, 0.25, 0.1969], ["Se", "2e", 0.5865, 0.25, 0.3847], ["Se", "2e", 0.5945, 0.25, 0.9132], ["Se", "4f", 0.0005, 0.0076, 0.7427]], "relaxed_in": "r²SCAN+rVV10", "before_relaxation": {"source": "a calculated one from the Open Quantum Materials Database", "space_group": "P2_1/m", "cell": {"a": 7.106, "b": 7.071, "c": 8.605, "beta": 107.8}, "sites": [["Sr", "2e", 0.2303, 0.25, 0.0574], ["Sr", "2e", 0.2524, 0.25, 0.5624], ["Ge", "2e", 0.7717, 0.25, 0.1969], ["Se", "2e", 0.5822, 0.25, 0.3821], ["Se", "2e", 0.5935, 0.25, 0.9149], ["Se", "4f", 0.0025, 0.0075, 0.7427]]}}, "notes_on_the_results": {"notes": ["Through its 8 Se, Sr1 shares faces with 2 Sr, edges with 6 Sr and 4 Ge, and corners with 6 Sr. Through its 8 Se, Sr2 shares faces with 2 Sr, edges with 6 Sr and 3 Ge, and corners with 6 Sr and 2 Ge. Through its 4 Se, Ge shares edges with 7 Sr, and corners with 2 Sr.", "The crystal lies 13 meV per atom above another structure of this formula, a measured one (COD 1536638) in space group Ama2. That structure has a formation energy of −1.513 eV per atom and 28.7 Å³ per atom, and is listed with 14 atoms in its primitive cell. On its own mesh of k-points, that structure's gap is 2.1 eV in r²SCAN+rVV10.", "The relaxed crystal is itself among the listed phases, one built by analogy with a form of Ba₂GeSe₄.", "No moments survive from a start with parallel spins.", "The band gap is indirect, from Γ to the zone-boundary point k = (0.5, 0, 0). The least direct gap lies at Γ. Here k is in the reciprocal axes of the conventional cell."], "on_the_method": {"known_error": "On compounds with a large volume per atom in our tests, it missed measured formation enthalpies by 0.06 eV per atom and volumes by 1.7% on average. Its competing phases and elements may have used any of our builds. Put on one zero, their energies agreed within 0.13 meV per atom in nine of ten, but about one magnetic run in fifty ended in another state."}}, "run_times": {"relaxation_and_ground_state": ["The learned potential PET-MAD, first guess at the structure, which DFT may not use (14 atoms): 15 s on 4 vCPUs (Intel Xeon).", "r²SCAN+rVV10 single point (14 atoms, 24 k-points, spin-polarised): 20 s on 4 vCPUs (AMD EPYC).", "r²SCAN+rVV10 single point (14 atoms, 96 k-points): 9 s on 16 vCPUs (AMD EPYC).", "r²SCAN+rVV10 relaxation (14 atoms, 24 k-points, 6 steps): 9 s on 16 vCPUs (AMD EPYC).", "r²SCAN+rVV10 single point with band energies, 2 runs (14 atoms, 24 k-points): 9 s (bands at 33 k-points) and 14 s (bands at 84 k-points) on 16 vCPUs (AMD EPYC).", "Together these used 13 vCPU-minutes."]}}